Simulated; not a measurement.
{"material": "amorphous SiO₂/largely crystalline HfO₂ with an oxide layer of Lu, at 3.6×10¹⁴ cations/cm²", "family": "thinner and thicker dipole layers between amorphous silica and largely crystalline hafnia", "design": {"dopant": "Lu", "codopant": null, "share": 50, "cations": 4}, "added_cations_1e14_per_cm2": {"Lu": 3.63}, "method": "Learned potentials made this structure. NEP89 quenched the two films, and PET-MAD relaxed them, and then, with every mass set to 25 u, melted the middle of the stack at 5000 K, held it at 3200 K for 4.5 ps, cooled it to 1400 K in 9 ps and then to 100 K, and relaxed it. r²SCAN at 500 eV (PAW, Γ point, dipole correction) then relaxed it for up to 12 steps, towards 0.12 eV/Å. Atoms tagged 0 stayed where the potentials put them, and those tagged 2 moved as one body. The undoped stacks' and crystalline oxides' values were calculated beforehand in the DFT code, with the same PAW files. A threshold shift is the vacuum step of a blank, which is the same stack with a layer of HfO₂, less this stack's. The blank's layer has as many cations as this one. What HSE06 adds to the blank is taken from a blank with eight. No cell was tested for whether bonds still join the silica to the hafnia.", "check_against_measurements": "At this dose the method failed its check. With La, Al and Y, mean shifts from the blank were 0.165 V off, where predicting no shift gives 0.166, though the three came out in the measured order. From the stack with no layer, which wasn't the check's zero, they were 0.05 V off. The measured values were interpolated or scaled from other doses, and the other elements and quantities are unchecked at this one. No measured shift was compared for Lu.", "limits": "There is no silicon channel, gate metal or fixed charge, and the layer was put at the interface by hand. The potentials have no explicit long-range electrostatics. PET-MAD's energies favour large dipoles more than r²SCAN's do, so it probably exaggerates differences between layers. The slab's free faces can set its gap. The melt's height is fixed by an assumed volume for each oxide, which the added thickness mostly repeats.", "note": "This is one small glass. Its step scatters from glass to glass by 0.6 to 1.2 V, depending on the layer, so only the mean of many is a prediction. A state's shares are as the DFT code divides it among the atoms, and another division would give other shares.", "zero_of_the_shifts": "The blank only adds HfO₂ to HfO₂, which should shift nothing, yet its vacuum step lies 0.21 ± 0.05 V from that of the stack with no layer, for an unknown cause. So the zero of these shifts is unsure by about that much, and those from the blank were mostly more negative than the measured ones. This layer's mean shift is negative from the blank and positive from the stack with no layer, so the calculation doesn't show which way it moves a threshold.", "threshold_shift_of_all_cells_V": {"mean": -0.047, "standard_error": 0.087, "cells": 128, "mean_from_the_stack_with_no_layer": 0.166}, "r2SCAN": {"vacuum_step_hafnia_less_silica_eV": -3.332, "slab_gap_eV": 2.519, "highest_filled_state_shares": {"O": 0.87, "Si": 0.03, "Hf": 0.0, "Lu": 0.1}, "lowest_empty_state_shares": {"O": 0.39, "Si": 0.0, "Hf": 0.61, "Lu": 0.0}, "threshold_shift_V": 1.918, "largest_force_left_eV_per_angstrom": 0.106, "dopants": {"Lu": {"effective_coordination_number": 5.12, "oxygen_bond_angstrom": 2.185, "share_of_its_oxygens_on_Si": 0.71, "share_of_its_oxygens_on_Hf": 0.52}}, "Si_O_Si_bridges": 40, "oxygens_on_one_Si": 18, "O_O_bonds": 0}, "structure_from_the_learned_potentials": {"cell_angstrom": [10.5, 10.5, 28.0], "elements": "O O O O O Si Si Si Si O Si Si O O O O O O O O Si Si O O Si Si O O O O Si O O Si Si O O Si O O Si Si Si Si O Si O O O O O O Si Si O O O Si O O O O O Si O O O O O Si O O Hf O Hf Hf Hf Hf O O O O O O O O O O O Hf O O O O O O O O O O O O O O Hf Hf Hf O O O O O Hf Hf Hf O O O O O Hf Hf Hf Hf Hf Hf O Hf O Hf Hf O O O O O Hf Hf O O Hf O O O O O O O Lu Lu O Lu O Lu", "tags": "0110100111100100111001010110001111000011111110111000011100000000001110012211112111212112212221211212122112122121212112121221222211221111212221121111111111", "positions_angstrom": [[1.5, 6.109, 8.741], [9.926, 10.436, 12.45], [7.951, 9.1, 11.404], [9.453, 1.032, 5.414], [5.855, 6.662, 15.193], [4.208, 8.184, 6.419], [9.647, 2.476, 6.209], [4.886, 6.857, 13.937], [8.286, 1.822, 15.681], [2.986, 9.483, 10.075], [7.947, 5.039, 9.578], [3.072, 6.487, 8.608], [7.533, 4.379, 8.111], [0.477, 9.834, 14.956], [8.498, 3.562, 5.796], [2.8, 2.696, 7.733], [2.308, 1.729, 10.034], [0.391, 1.752, 14.088], [2.099, 8.146, 12.26], [9.347, 2.106, 7.772], [7.524, 4.675, 6.524], [10.1, 0.331, 13.994], [7.769, 8.031, 7.853], [4.172, 3.574, 10.526], [6.704, 9.218, 7.883], [0.11, 6.805, 9.087], [6.942, 2.326, 14.774], [3.265, 4.152, 5.649], [8.193, 6.123, 6.14], [9.105, 8.671, 5.613], [3.432, 2.294, 11.102], [5.663, 0.31, 13.758], [9.065, 0.552, 9.958], [6.489, 1.673, 13.282], [9.963, 10.041, 5.926], [0.976, 9.902, 5.406], [5.645, 8.907, 6.698], [2.952, 1.328, 8.598], [4.903, 9.233, 11.657], [4.507, 4.05, 15.606], [3.122, 4.828, 15.327], [2.25, 8.155, 10.684], [8.601, 0.057, 11.463], [4.483, 9.904, 13.114], [9.407, 5.842, 9.621], [2.338, 2.895, 6.177], [7.614, 1.159, 12.205], [3.329, 6.95, 10.165], [6.741, 6.095, 9.948], [3.351, 7.867, 7.772], [0.69, 3.065, 6.045], [9.98, 10.101, 7.548], [4.397, 5.188, 6.287], [4.485, 10.177, 10.165], [5.792, 9.199, 9.344], [2.515, 5.47, 16.74], [5.934, 4.643, 6.084], [2.359, 10.478, 6.021], [3.961, 5.355, 7.856], [3.424, 9.337, 5.599], [2.252, 0.192, 7.654], [2.692, 1.472, 5.427], [4.458, 0.77, 8.862], [8.807, 7.499, 6.746], [10.143, 7.243, 7.609], [4.354, 6.725, 5.672], [0.701, 7.972, 10.075], [7.745, 3.935, 10.702], [5.633, 2.891, 12.763], [9.003, 0.622, 8.329], [7.481, 0.161, 7.9], [8.652, 0.584, 14.675], [4.125, 4.99, 22.165], [5.275, 3.239, 22.59], [8.389, 8.667, 18.528], [5.816, 3.131, 16.782], [8.274, 4.75, 18.402], [0.529, 10.16, 17.184], [0.025, 3.248, 22.594], [1.773, 10.251, 18.852], [1.824, 6.776, 18.892], [4.364, 3.38, 18.277], [2.833, 3.246, 22.541], [4.612, 1.377, 16.783], [5.595, 4.99, 20.776], [9.588, 3.153, 18.768], [7.455, 6.766, 18.797], [5.594, 8.492, 20.773], [0.021, 10.247, 22.589], [5.704, 10.25, 17.343], [8.079, 10.246, 22.539], [8.121, 8.495, 20.582], [5.596, 1.493, 20.771], [7.139, 8.684, 16.965], [2.83, 10.243, 22.536], [0.812, 6.808, 15.031], [9.967, 5.346, 17.456], [2.874, 1.498, 20.581], [9.605, 10.296, 18.792], [2.872, 8.497, 20.577], [2.699, 2.571, 12.532], [5.272, 10.242, 22.586], [5.27, 6.74, 22.588], [6.996, 10.267, 18.963], [5.997, 6.965, 17.113], [1.46, 10.248, 21.063], [3.123, 1.559, 18.323], [8.123, 4.994, 20.584], [0.021, 6.744, 22.59], [3.445, 6.067, 14.3], [8.078, 6.748, 22.539], [7.214, 1.297, 16.913], [6.714, 3.242, 21.064], [0.74, 6.799, 16.908], [1.463, 3.248, 21.065], [4.373, 8.433, 13.967], [5.556, 6.416, 12.548], [8.125, 1.498, 20.583], [4.273, 10.304, 18.764], [8.082, 3.246, 22.541], [3.216, 5.001, 18.591], [4.123, 8.491, 22.162], [9.373, 8.495, 22.167], [8.502, 1.512, 18.571], [6.709, 6.742, 21.065], [9.376, 4.994, 22.168], [2.829, 6.747, 22.532], [4.128, 1.492, 22.165], [9.942, 8.3, 17.331], [2.299, 1.85, 14.241], [6.711, 10.243, 21.064], [0.344, 8.497, 20.777], [1.846, 1.369, 16.74], [7.002, 3.093, 18.832], [4.636, 8.584, 16.951], [6.668, 4.983, 17.137], [9.377, 1.497, 22.168], [3.196, 8.497, 18.441], [0.346, 1.501, 20.778], [2.874, 4.992, 20.579], [1.458, 6.746, 21.061], [8.741, 3.325, 16.156], [1.851, 3.293, 18.786], [0.344, 4.996, 20.775], [4.37, 0.924, 11.341], [1.983, 8.6, 16.822], [3.068, 0.004, 13.724], [9.73, 1.259, 16.799], [6.419, 7.841, 11.008], [2.014, 8.343, 14.272], [1.977, 3.71, 15.088], [0.32, 3.225, 16.933], [4.468, 6.621, 18.494], [5.817, 4.437, 11.413]]}, "structure_after_r2SCAN": {"cell_angstrom": [10.5, 10.5, 28.0], "elements": "O O O O O Si Si Si Si O Si Si O O O O O O O O Si Si O O Si Si O O O O Si O O Si Si O O Si O O Si Si Si Si O Si O O O O O O Si Si O O O Si O O O O O Si O O O O O Si O O Hf O Hf Hf Hf Hf O O O O O O O O O O O Hf O O O O O O O O O O O O O O Hf Hf Hf O O O O O Hf Hf Hf O O O O O Hf Hf Hf Hf Hf Hf O Hf O Hf Hf O O O O O Hf Hf O O Hf O O O O O O O Lu Lu O Lu O Lu", "tags": "0110100111100100111001010110001111000011111110111000011100000000001110012211112111212112212221211212122112122121212112121221222211221111212221121111111111", "positions_angstrom": [[1.5, 6.109, 8.741], [10.257, 10.353, 12.388], [8.164, 9.098, 11.432], [9.453, 1.032, 5.414], [6.324, 6.555, 15.151], [4.208, 8.184, 6.419], [9.647, 2.476, 6.209], [5.324, 6.795, 13.927], [8.802, 1.681, 15.645], [3.073, 9.481, 10.13], [8.035, 5.004, 9.55], [3.072, 6.487, 8.608], [7.533, 4.379, 8.111], [0.902, 9.696, 14.901], [8.498, 3.562, 5.796], [2.8, 2.696, 7.733], [2.414, 1.741, 10.08], [0.794, 1.626, 14.089], [2.218, 8.099, 12.257], [9.347, 2.106, 7.772], [7.524, 4.675, 6.524], [10.515, 0.194, 13.932], [7.769, 8.031, 7.853], [4.396, 3.526, 10.512], [6.704, 9.218, 7.883], [0.136, 6.836, 9.084], [7.431, 2.238, 14.774], [3.265, 4.152, 5.649], [8.193, 6.123, 6.14], [9.105, 8.671, 5.613], [3.63, 2.257, 11.059], [6.042, 0.249, 13.733], [9.199, 0.532, 9.942], [6.852, 1.638, 13.287], [9.963, 10.041, 5.926], [0.976, 9.902, 5.406], [5.645, 8.907, 6.698], [2.952, 1.328, 8.598], [5.086, 9.182, 11.643], [5.044, 3.918, 15.578], [3.663, 4.699, 15.29], [2.311, 8.145, 10.672], [8.88, 0.022, 11.458], [4.85, 9.837, 13.116], [9.449, 5.868, 9.638], [2.338, 2.895, 6.177], [7.991, 1.17, 12.24], [3.352, 6.928, 10.16], [6.819, 6.034, 9.943], [3.351, 7.867, 7.772], [0.69, 3.065, 6.045], [9.98, 10.101, 7.548], [4.397, 5.188, 6.287], [4.574, 10.161, 10.145], [5.842, 9.198, 9.341], [3.142, 5.389, 16.702], [5.934, 4.643, 6.084], [2.359, 10.478, 6.021], [3.961, 5.355, 7.856], [3.424, 9.337, 5.599], [2.252, 0.192, 7.654], [2.692, 1.472, 5.427], [4.458, 0.77, 8.862], [8.807, 7.499, 6.746], [10.143, 7.243, 7.609], [4.354, 6.725, 5.672], [0.755, 7.998, 10.077], [7.902, 3.877, 10.665], [5.941, 2.847, 12.855], [9.003, 0.622, 8.329], [7.481, 0.161, 7.9], [9.088, 0.422, 14.662], [4.841, 4.839, 22.102], [5.991, 3.088, 22.527], [9.012, 8.522, 18.455], [6.419, 3.019, 16.677], [8.897, 4.588, 18.312], [1.124, 10.023, 17.117], [0.741, 3.098, 22.531], [2.418, 10.096, 18.788], [2.483, 6.64, 18.854], [5.01, 3.236, 18.235], [3.549, 3.096, 22.478], [5.218, 1.24, 16.746], [6.312, 4.84, 20.713], [10.235, 2.999, 18.738], [8.113, 6.614, 18.743], [6.31, 8.341, 20.71], [0.738, 10.097, 22.526], [6.312, 10.11, 17.3], [8.796, 10.096, 22.476], [8.838, 8.345, 20.519], [6.312, 1.343, 20.708], [7.753, 8.539, 16.907], [3.546, 10.093, 22.473], [1.32, 6.638, 15.02], [10.606, 5.166, 17.403], [3.59, 1.348, 20.518], [10.242, 10.165, 18.711], [3.588, 8.347, 20.514], [2.996, 2.545, 12.538], [5.988, 10.092, 22.523], [5.986, 6.59, 22.526], [7.643, 10.118, 18.91], [6.61, 6.829, 17.051], [2.176, 10.098, 21.0], [3.759, 1.418, 18.25], [8.839, 4.844, 20.521], [0.737, 6.594, 22.527], [3.935, 5.916, 14.236], [8.794, 6.598, 22.476], [7.785, 1.134, 16.883], [7.43, 3.092, 21.001], [1.348, 6.644, 16.88], [2.18, 3.098, 21.002], [4.774, 8.354, 13.985], [5.942, 6.413, 12.513], [8.841, 1.347, 20.52], [4.91, 10.167, 18.724], [8.798, 3.095, 22.478], [3.878, 4.855, 18.52], [4.839, 8.341, 22.099], [10.089, 8.345, 22.104], [9.128, 1.381, 18.497], [7.426, 6.592, 21.002], [10.092, 4.844, 22.105], [3.545, 6.597, 22.469], [4.844, 1.342, 22.102], [10.568, 8.146, 17.305], [2.705, 1.749, 14.206], [7.427, 10.093, 21.001], [1.061, 8.347, 20.714], [2.43, 1.222, 16.692], [7.651, 2.955, 18.802], [5.247, 8.444, 16.918], [7.248, 4.857, 17.089], [10.093, 1.347, 22.105], [3.81, 8.362, 18.366], [1.062, 1.35, 20.715], [3.59, 4.842, 20.516], [2.175, 6.596, 20.998], [9.208, 3.177, 16.236], [2.503, 3.152, 18.729], [1.06, 4.846, 20.712], [4.581, 0.9, 11.314], [2.577, 8.468, 16.748], [3.447, -0.089, 13.747], [10.309, 1.13, 16.713], [6.645, 7.837, 10.934], [2.426, 8.228, 14.228], [2.49, 3.593, 15.131], [0.914, 3.076, 16.888], [5.121, 6.471, 18.448], [6.022, 4.393, 11.428]]}, "run_times": ["melt and quench of 2 cells with the learned potential PET-MAD, 64 runs (154 atoms): 1,735 to 4,875 s each on 4 vCPUs (AMD EPYC, Intel Xeon).", "r²SCAN relaxation, 128 runs (154 atoms): 93 to 988 s each on 16 vCPUs (AMD EPYC, Intel Xeon).", "HSE06 single point, 4 runs (154 atoms): 385 to 633 s each on 16 vCPUs (AMD EPYC, Intel Xeon)."]}